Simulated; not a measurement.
{"formula": "BaSrCa4", "space_group": "P2/m", "property": "magnetic ground state among collinear orders", "method": {"name": "r²SCAN", "program": "dft", "known_error": "On metals with no moment on V to Ni or in an f shell in our tests, it told rightly whether a magnet has a net moment or is an antiferromagnet in 4 of 7, gave moments to 7 of 18 that have no magnetic order, and made weak magnets' moments several times too large. Its competing phases and elements may have used any of our builds. Put on one zero, their energies agreed within 0.13 meV per atom in nine of ten, but about one magnetic run in fifty ended in another state."}, "notes": ["The moments are spins alone, and a site's is that within a sphere whose radius is about 0.4 of its atom's shortest bond.", "A label such as Ca1 counts that element's sites, in the structure's order."], "caution": "Some of these results are doubtful; see the notes after them.", "values": {"magnetic_order": "antiferromagnetic", "kind_of_order_is_decided_in_this_method": true, "net_moment_μB_per_formula_unit": 0.0}, "structure": {"cell": {"a": 3.969, "b": 6.485, "c": 11.357, "beta": 88.33}, "sites": [["Ba", "1a", 0, 0, 0], ["Sr", "1f", 0, 0.5, 0.5], ["Ca", "2m", 0.332, 0, 0.6629], ["Ca", "2n", 0.3798, 0.5, 0.1729]], "relaxed_in": "r²SCAN", "starting_structure": "a calculated one from the Alexandria database"}, "ground_state": {"method": "r²SCAN", "program": "dft", "energy_above_hull_meV_per_atom": 41}, "notes_on_the_results": {"notes": ["By their coarse meshes of k-points, the list's energies can be several meV off.", "The crystal lies 41 meV per atom above another structure of this formula, one from Alexandria in space group F-43m.", "Spins are parallel out to 7.41 Å, and opposed in all of the Ca2–Ca2 pairs at 7.52 Å and in none of the Ba–Ba pairs at 7.60 Å. The spins form (001) layers 2.0 to 7.4 Å apart, three up and three down. Only some starts reach its moments, and DFT often gives such a metal moments that the real one lacks, so this one's may not be real.", "This is the lowest state found from 15 collinear starts. The list's distances and energies, per magnetic atom, are from rougher runs with fewer k-points, on one structure close to the final one. The order that ends lowest has none at 6.49 Å and all at 11.36 Å opposed. With the two compared states relaxed and with the full k-points, this state lies 23 meV per magnetic atom below the state without moments. The atoms that count as magnetic here are all of the Ba and half of the Ca."]}}